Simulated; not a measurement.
{"formula": "KEuHgBi", "space_group": "F-43m", "property": "Mössbauer parameters", "of": {"nucleus": "151Eu"}, "method": {"name": "r²SCAN+rVV10", "program": "dft", "known_error": "In our tests its isomer shifts missed 26 measured ones by 1.3 mm/s on average, of a range of 14."}, "notes": ["The parameters are for atoms at rest. Velocities are for the γ ray of 21.54 keV.", "The isomer shift is against EuF₃, from the density at the nucleus by a straight line that is fitted to the measured shifts of 26 sites. It spreads the shifts of Eu(II) about half as widely again as they are measured. For Eu(III) it has held only in oxides and a fluoride. Beside Cl and Br, r²SCAN left that ion partly divalent, and its shift 4 mm/s too low.", "The values leave out spin–orbit coupling.", "The remaining notes are on the crystal's structure and ground state.", "r²SCAN can make the volume of a compound of divalent Eu 5% too small.", "r²SCAN puts europium's filled 4f states too high, so the real gap may be much wider than r²SCAN's.", "The ground state's two gaps alone don't show whether spin–orbit coupling has inverted the bands.", "r²SCAN+rVV10 can choose the wrong magnetic order, or give one to a crystal that really has none."], "values": {"sites": {"Eu": {"isomer_shift_mm_per_s": -10.3, "quadrupole_coupling_mm_per_s": 0}}}, "structure": {"cell": {"a": 8.01}, "sites": [["K", "4a", 0, 0, 0], ["Eu", "4b", 0.5, 0.5, 0.5], ["Hg", "4c", 0.25, 0.25, 0.25], ["Bi", "4d", 0.75, 0.75, 0.75]], "relaxed_in": "r²SCAN+rVV10", "starting_structure": "a calculated one from the Alexandria database"}, "ground_state": {"method": "r²SCAN+rVV10", "program": "dft", "energy_above_hull_meV_per_atom": 21, "magnetic_order": "ferromagnetic"}, "notes_on_the_results": {"notes": ["No hyperfine field is given, since in our tests at Eu and Gd its contact part was 3 to 8 times the whole measured field."]}, "run_times": {"this_property": ["r²SCAN+rVV10 single point with electric field gradients (4 atoms, 432 k-points, spin-polarised): 42 s on 4 vCPUs (Intel Xeon)."]}}